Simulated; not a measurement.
{"formula": "CuInGeSe4", "space_group": "I-4", "property": "point defect", "of": {"defect": "In on Cu's site"}, "method": {"name": "r²SCAN+rVV10 supercell at one k-point, searched from several starting structures in PBEsol, corrected for its size, and set against HSE06's band edges", "program": "VASP 6.6.1, with our DFT code for the band edges and the permittivity, and pydefect 0.10.1 for the correction", "known_error": "This sort of defect wasn't checked systematically, but donors' levels deeper than 0.1 eV were 0.4 eV from measured ones on average, and anion vacancies' 0.6 eV; formation energies were 0.5 eV off for Schottky and Frenkel pairs, nearly all in halides, and a like calculation of neutral oxygen vacancies was 0.8 eV off."}, "notes": ["Charges from +2 to 0 were calculated, in a supercell of 56 atoms whose images lie 11.5 Å apart. There, at one mean-value k-point, away from Γ, VASP relaxed nine defect structures with PBEsol, and then, with r²SCAN+rVV10, the best at each charge that the defect held. A relaxation stops, often at its first step in the second functional, once it is predicted to gain under 4 meV more in the first or 8 meV in the second, and that gain is counted. One that runs out of steps may have up to 50 meV left. The size correction (after Kumagai and Oba) uses a static permittivity of 10.7 to 11.8 by axis.", "Only the nearest neighbours are listed, so longer bonds may be left out.", "The remaining notes are on the crystal's structure and ground state.", "r²SCAN+rVV10 puts Cu's and Ag's filled d levels too high, so such a compound's gap is typically 0.6 to 1.1 eV too narrow, and can close."], "caution": "Some of these results are doubtful; see the notes after them.", "values": {"host_band_gap_eV": 1.74, "stable_charges": [2, 0], "further_charges_may_be_stable": true, "transition_levels": [{"charges": "+2/0", "above_valence_band_eV": 1.11, "below_conduction_band_eV": 0.62}], "formation_energy_with_fermi_level_at_valence_band_top_eV": {"+2": -0.36, "+1": 0.86, "0": 1.87}, "formation_energy_with_fermi_level_in_mid_gap_eV": 1.38, "growth_for_these_energies": {"favours_the_defect": "most", "chemical_potentials_from_elements_at_0_K_eV": {"In": -1.47, "Cu": -0.38}, "in_equilibrium_with": ["solid Cu₃GeSe₄ from OQMD", "solid CuIn₅Se₈ (structure by analogy)", "solid InGeSe₃ from OQMD"]}, "opposite_growth": {"chemical_potentials_from_elements_at_0_K_eV": {"In": -1.71, "Cu": -0.5}, "in_equilibrium_with": ["elemental Se", "solid GeSe₂ from the Materials Project", "solid Cu₃GeSe₄ from OQMD"], "adds_to_formation_energy_eV": 0.12}, "capture_of_a_carrier": {"charge_before": 0, "captures": "hole", "zero_phonon_line_eV": 1.0, "relaxation_energy_eV": 0.43, "mean_phonon_energy_meV": 14, "huang_rhys_factor": 30.4, "classical_barrier_to_nonradiative_capture_eV": 0.19, "emission_peak_if_radiative_eV": 0.57, "emission_width_at_300_K_eV": 0.36}}, "structure": {"cell": {"a": 5.744, "c": 10.655}, "sites": [["Cu", "2a", 0, 0, 0], ["In", "2b", 0, 0, 0.5], ["Ge", "2c", 0, 0.5, 0.25], ["Se", "8g", 0.2372, 0.232, 0.137]], "relaxed_in": "r²SCAN+rVV10", "starting_structure": "a calculated one from the Materials Project"}, "ground_state": {"method": "r²SCAN+rVV10", "program": "our DFT code", "energy_above_hull_meV_per_atom": 0, "magnetic_order": "none"}, "notes_on_the_results": {"notes": ["Aligned by the mean electrostatic potential, HSE06's valence-band top lies 0.46 eV below r²SCAN+rVV10's, and its conduction-band bottom 0.23 eV above r²SCAN+rVV10's, whose gap is 1.05 eV with the supercell's settings. Unless it is said below, a deep level stays put while those edges move, so its depth changes by that edge's shift.", "The level (+2/0) takes more than one electron at once (negative U), and there the charge +1 lies 0.11 eV higher.", "At a charge of +2, it has 4 Se at 2.58 Å, where Cu had 4 Se at 2.40 Å. At a charge of 0, it has 4 Se at 2.54 to 2.61 Å, where Cu had 4 Se at 2.40 Å.", "At a charge of 0 the defect can capture a hole from the valence-band top, which frees 1.00 eV. The atoms then move, by 5.8 amu^½ Å in mass-weighted distance, and give 0.43 eV to phonons, so the emission peaks at 0.57 eV. Of that relaxation, 0.03 eV is the correction for the cell's size, mostly for the ions' polarisation beyond it. The motion and its forces are only those within the cell. By the forces that set off that motion, the phonons' mean energy is 14 meV, and so the Huang–Rhys factor is 30. That makes the band 0.18 eV wide at half its height in the cold, and 0.36 eV at 300 K. The two states' parabolas cross 0.19 eV up, which is the classical barrier to capture without light. Any error in HSE06's gap passes into these energies. This capture is at the level (+1/0), 1.00 eV above the valence-band top and 0.73 eV below the conduction-band bottom. That isn't among the levels above, since the state at a charge of +1 misses being stable by 0.11 eV where it comes nearest. In that state, with one unpaired electron and 65% of the atoms' spin on one Ge and three Se, it has 4 Se at 2.55 to 2.60 Å, where Cu had 4 Se at 2.40 Å. Stiff modes rule the phonons' mean energy, so the Huang–Rhys factor is a lower bound. In our tests in GaN, this method's emission peaks were 0.15 to 0.9 eV too low.", "No run was made at a negative charge, since the search stops where PBEsol shows no level of the defect's own for more electrons, so such a state isn't ruled out.", "These further numbers aren't settled. At a charge of +1 the search for a trapped electron found one that is bound by 0.46 eV, but only 22% of it lies on its leading atom. The distortion that traps the electron costs 0.41 eV, so that its light would peak at 0.86 eV.", "With the Fermi level less than 0.18 eV above the valence-band top its energy is below zero, so it would form until it had pushed the Fermi level back.", "Another form of this crystal is 2 meV per atom lower, so this one may be unstable to a distortion that this supercell can't hold."]}, "run_times": {"this_property": ["Our DFT code, r²SCAN single point, 2 runs (7 atoms): 8 s (4×4×4 k-mesh) and 12 s (245 k-points) on 4 vCPUs (AMD EPYC).", "Our DFT code, r²SCAN single point with band energies, 3 runs (7 atoms): from 7 s (4×4×4 k-mesh, bands at 3 k-points) to 14 s (4×4×4 k-mesh, bands at 62 k-points) on 4 vCPUs (AMD EPYC), summing to 28 s.", "Our DFT code, HSE06 single point with band energies (7 atoms, 5×5×5 k-mesh, bands at 2 k-points): 84 s on 16 vCPUs (AMD EPYC).", "Our DFT code, r²SCAN DFPT Γ-point phonons, permittivity and Born charges with their ground state (7 atoms, 128 k-points, 9×9×9 k-mesh for the density and further k-points of its own for the field's response): 6.8 min on 4 vCPUs (Intel Xeon 6975P-C).", "pydefect, finite-size charge corrections, 12 runs: 2 to 4 s each on 4 vCPUs, summing to 32 s.", "Its runs, timed or not, include those on the perfect crystal, and any on an element, but not those behind its hull of competing phases."]}}